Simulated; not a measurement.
{"formula": "YAg5S4", "space_group": "Immm", "property": "elastic stiffness", "method": {"name": "r²SCAN, from the stresses under strains of about 1% with the atoms relaxed, at 0 K", "program": "dft", "known_error": "In our tests of r²SCAN on semiconductors and insulators without moments, the bulk modulus was typically 6% from the measured one (167 crystals), and the shear modulus 4%, mostly too high (57)."}, "notes": ["The constants are the independent ones, in Voigt's notation, with x along a and y in the plane of a and b.", "The remaining notes are on the crystal's structure and ground state.", "r²SCAN puts Cu's and Ag's filled d levels too high, so such a compound's gap is typically 0.6 to 1.1 eV too narrow, and can close."], "structure": {"cell": {"a": 4.021, "b": 7.359, "c": 14.221}, "sites": [["Ag", "2a", 0, 0, 0], ["Ag", "8l", 0, 0.2612, 0.3214], ["Y", "2d", 0.5, 0, 0.5], ["S", "4h", 0, 0.2583, 0.5], ["S", "4j", 0.5, 0, 0.3062]], "relaxed_in": "r²SCAN", "starting_structure": "a calculated one from the Alexandria database"}, "values": {"bulk_modulus_GPa": null, "shear_modulus_GPa": null, "young_modulus_GPa": null, "poisson_ratio": null, "elastically_stable": false, "elastic_constants_GPa": {"C11": 94.1, "C12": 47.2, "C13": 43.7, "C22": 93.5, "C23": 55.9, "C33": 147, "C44": 12.6, "C55": 8.8, "C66": -16.2}, "density_g_per_cm3": 5.97}, "ground_state": {"method": "r²SCAN", "program": "dft", "energy_above_hull_meV_per_atom": 63, "magnetic_order": "none"}, "notes_on_the_results": {"notes": ["The crystal is mechanically unstable, and has no moduli: the strain ε₆ lowers its energy."]}, "run_times": {"this_property": ["r²SCAN relaxation in a fixed cell for the elastic constants, 7 runs (10 atoms, 240 k-points): from 11 s to 28 s (both of those: 4 steps) on 16 vCPUs, summing to 2.3 min.", "r²SCAN single point for the elastic constants (10 atoms, 240 k-points): 22 s on 4 vCPUs (Intel Xeon).", "Together these used 38 vCPU-minutes."]}}